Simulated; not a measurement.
{"formula": "Sc2V4O9", "space_group": "P2/c", "property": "electric field gradients and quadrupole couplings", "method": {"name": "r²SCAN+U (U = 1 eV on V)", "program": "dft", "known_error": "In our tests on 74 crystals, none a known magnet or with a U, 83 quadrupole couplings lay typically 10% from the measured ones, but small ones can be far off, and in four salts with nearly degenerate d orbitals Fe's Mössbauer splittings were mostly 1.6 to 3 times too large."}, "notes": ["The gradients are for atoms at rest. Vzz is the tensor's principal value of largest size. A coupling is the size of eQVzz/h, for the isotope's tabulated quadrupole moment Q (Stone, IAEA, INDC(NDS)-0833, 2021). A site's number counts its element's sites in the structure's order.", "The gradients are those of the magnetic state, whose order, uneven filling of the orbitals or slight distortion can give a site a gradient or an asymmetry that the structure's symmetry forbids. Where it makes a site's atoms differ, the largest is given. An NQR line leaves out the hyperfine field of that order, which would split it.", "The remaining notes are on the crystal's structure and ground state.", "In our tests on oxides, the gap in r²SCAN with a U missed measured ones by 0.5 eV on average, and was about as often too wide as too narrow.", "r²SCAN+U can choose the wrong magnetic order, or give one to a crystal that really has none.", "With a U, an order of the d orbitals can distort a crystal far more than it really does."], "caution": "Some of these results are doubtful; see the notes after them.", "structure": {"cell": {"a": 8.897, "b": 5.155, "c": 16.529, "beta": 122.29}, "sites": [["Sc", "4g", 0.1063, 0.2486, 0.3553], ["Sc", "4g", 0.3924, 0.2433, 0.6449], ["V", "4g", 0.0667, 0.2545, 0.9857], ["V", "4g", 0.2337, 0.2461, 0.8147], ["V", "4g", 0.2696, 0.2568, 0.1856], ["V", "4g", 0.4326, 0.2577, 0.0156], ["O", "2e", 0, 0.9419, 0.25], ["O", "2f", 0.5, 0.435, 0.25], ["O", "4g", 0.022, 0.1009, 0.0824], ["O", "4g", 0.154, 0.407, 0.2496], ["O", "4g", 0.1589, 0.4402, 0.5832], ["O", "4g", 0.1862, 0.3856, 0.9193], ["O", "4g", 0.3137, 0.1106, 0.0835], ["O", "4g", 0.3431, 0.0496, 0.4197], ["O", "4g", 0.3452, 0.0936, 0.7521], ["O", "4g", 0.4835, 0.4138, 0.9164]], "relaxed_in": "r²SCAN+U (U = 1 eV on V)", "starting_structure": "a calculated one from the Alexandria database"}, "values": {"sites": {"Sc1": {"Vzz_1e21_V_per_m2": 1.4, "asymmetry": 0.91, "isotope": "45Sc", "quadrupole_coupling_size_MHz": 7.45, "highest_NQR_line_MHz": 1.45}, "Sc2": {"Vzz_1e21_V_per_m2": 2.32, "asymmetry": 0.06, "isotope": "45Sc", "quadrupole_coupling_size_MHz": 12.4, "highest_NQR_line_MHz": 2.65}, "V1": {"Vzz_1e21_V_per_m2": -7.89, "asymmetry": 0.22, "Vzz_axis": "towards a neighbouring O", "isotope": "51V", "quadrupole_coupling_size_MHz": 9.92, "highest_NQR_line_MHz": 2.12}, "V2": {"Vzz_1e21_V_per_m2": 6.75, "asymmetry": 0.79, "Vzz_axis": "at 63° to its shortest bond (to O)", "isotope": "51V", "quadrupole_coupling_size_MHz": 8.49, "highest_NQR_line_MHz": 1.7}, "V3": {"Vzz_1e21_V_per_m2": -6.69, "asymmetry": 0.89, "Vzz_axis": "at 71° to its shortest bond (to O)", "isotope": "51V", "quadrupole_coupling_size_MHz": 8.42, "highest_NQR_line_MHz": 1.65}, "V4": {"Vzz_1e21_V_per_m2": -8.64, "asymmetry": 0.11, "Vzz_axis": "towards a neighbouring O", "isotope": "51V", "quadrupole_coupling_size_MHz": 10.9, "highest_NQR_line_MHz": 2.33}, "O1": {"Vzz_1e21_V_per_m2": 3.04, "asymmetry": 0.98, "isotope": "17O", "quadrupole_coupling_size_MHz": 1.88, "highest_NQR_line_MHz": 0.5}, "O2": {"Vzz_1e21_V_per_m2": 2.58, "asymmetry": 0.58, "isotope": "17O", "quadrupole_coupling_size_MHz": 1.59, "highest_NQR_line_MHz": 0.452}, "O3": {"Vzz_1e21_V_per_m2": -3.09, "asymmetry": 0.51, "isotope": "17O", "quadrupole_coupling_size_MHz": 1.91, "highest_NQR_line_MHz": 0.549}, "O4": {"Vzz_1e21_V_per_m2": -3.46, "asymmetry": 0.96, "isotope": "17O", "quadrupole_coupling_size_MHz": 2.14, "highest_NQR_line_MHz": 0.571}, "O5": {"Vzz_1e21_V_per_m2": 2.77, "asymmetry": 0.79, "isotope": "17O", "quadrupole_coupling_size_MHz": 1.71, "highest_NQR_line_MHz": 0.469}, "O6": {"Vzz_1e21_V_per_m2": -3.22, "asymmetry": 0.11, "isotope": "17O", "quadrupole_coupling_size_MHz": 2.0, "highest_NQR_line_MHz": 0.597}, "O7": {"Vzz_1e21_V_per_m2": -3.54, "asymmetry": 0.81, "isotope": "17O", "quadrupole_coupling_size_MHz": 2.19, "highest_NQR_line_MHz": 0.598}, "O8": {"Vzz_1e21_V_per_m2": -3.86, "asymmetry": 0.46, "isotope": "17O", "quadrupole_coupling_size_MHz": 2.39, "highest_NQR_line_MHz": 0.691}, "O9": {"Vzz_1e21_V_per_m2": 2.88, "asymmetry": 0.83, "isotope": "17O", "quadrupole_coupling_size_MHz": 1.78, "highest_NQR_line_MHz": 0.485}, "O10": {"Vzz_1e21_V_per_m2": 2.6, "asymmetry": 0.66, "isotope": "17O", "quadrupole_coupling_size_MHz": 1.61, "highest_NQR_line_MHz": 0.451}}}, "ground_state": {"method": "r²SCAN+U", "program": "dft", "energy_above_hull_meV_per_atom": 36, "magnetic_order": "antiferromagnetic"}, "notes_on_the_results": {"notes": ["By Löwdin's projections, V1's d orbitals hold 3.28 electrons, and dxy + dx²−y² − (dxz + dyz)/2 − dz² is −0.68, with z along the axis of Vzz; V2's d orbitals hold 3.27 electrons, and dxy + dx²−y² − (dxz + dyz)/2 − dz² is +0.39, with z along the axis of Vzz; V4's d orbitals hold 3.28 electrons, and dxy + dx²−y² − (dxz + dyz)/2 − dz² is −0.69, with z along the axis of Vzz. These counts move charge from anions to cations, so they compare only between sites with like neighbours, and to about 0.03 electron. A positive imbalance makes Vzz more positive, but uneven p orbitals, which aren't counted, often outweigh it.", "Where the asymmetry is near 1, Vzz's sign and axis say little.", "The remaining notes are on the crystal's structure and ground state.", "The crystal's relaxation began in space group P-3c1 with 30 atoms in the primitive cell, and didn't keep that symmetry.", "Against the structure on which the magnetic orders were first compared, the lowest one's relaxation shifts atoms by up to 0.07 Å.", "The electrons with a U may settle in several states, and this is the lowest that a search found in this cell."]}, "run_times": {"this_property": ["r²SCAN+U single point with electric field gradients (120 atoms, 36 k-points, spin-polarised): 3.1 min on 32 vCPUs (AMD EPYC).", "r²SCAN+U single point (120 atoms, 36 k-points, spin-polarised): 4.3 min on 32 vCPUs (AMD EPYC).", "Together these used 3.9 vCPU-hours."]}}